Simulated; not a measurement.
{"formula": "PdPt5Ga2", "space_group": "Pbam", "property": "Bader charges", "method": {"name": "r²SCAN, with Bader's analysis of the density", "program": "our DFT code", "known_error": "In our tests on over 100 crystals, our DFT code's and VASP's mean charges of an element differed by 0.01 e in the median, and by about 0.3 e at most, in perchlorates, where our DFT code's match a calculation with all the electrons."}, "notes": ["A Bader charge is not an oxidation state: in a salt it's usually smaller, and in an alloy it also counts how the atoms share the space.", "Our own script averages the atoms' charges, and gives any maximum of the density on a bond between two like atoms of a non-metal or metalloid to those atoms.", "Electrons between the atoms, as in an electride, count as an atom's unless the density has a maximum there.", "The values leave out spin–orbit coupling."], "structure": {"cell": {"a": 5.511, "b": 11.029, "c": 3.916}, "sites": [["Pd", "2a", 0, 0, 0], ["Pt", "2c", 0, 0.5, 0], ["Pt", "4g", 0.0048, 0.2511, 0], ["Pt", "4h", 0.2498, 0.6255, 0.5], ["Ga", "4h", 0.2469, 0.8763, 0.5]], "relaxed_in": "r²SCAN", "starting_structure": "a calculated one from the Alexandria database"}, "values": {"mean_charges_e": {"Pd": -0.08, "Pt": -0.37, "Ga": 0.95}, "mean_basin_volumes_Å3": {"Pd": 14.5, "Pt": 16.7, "Ga": 10.5}}, "ground_state": {"method": "r²SCAN", "program": "our DFT code", "energy_above_hull_meV_per_atom": 27, "magnetic_order": "none"}, "run_times": {"this_property": ["Our DFT code, r²SCAN single point with Bader charges (16 atoms, 378 k-points): 47 s on 16 vCPUs (Intel Xeon)."]}}